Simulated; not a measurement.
{"formula": "YMnNiGe2", "space_group": "I-4m2", "property": "magnetic moments under pressure", "method": {"name": "r²SCAN, from cells of slightly less and more volume with the shape and atoms relaxed, at 0 K", "program": "dft", "known_error": "In our tests of r²SCAN on three strongly magnetic metals, the net moment's fall with pressure was within 12% of the measured one in two of them, but three times too small in YFe₂, and in 29 crystals whose d ln m/d ln V was 1 or more, another meta-GGA found no magnetic order in half, and typically differed by a factor of two in the rest."}, "notes": ["The remaining notes are on the crystal's structure and ground state.", "r²SCAN can give a metal moments that are too large, or that the real one lacks, and can choose the wrong order."], "values": {"log_moment_slope_with_log_volume": 0.41, "hydrostatic_bulk_modulus_GPa": 111}, "structure": {"cell": {"a": 4.026, "c": 10.435}, "sites": [["Y", "2a", 0, 0, 0], ["Mn", "2c", 0, 0.5, 0.25], ["Ni", "2d", 0, 0.5, 0.75], ["Ge", "4e", 0, 0, 0.381]], "relaxed_in": "r²SCAN", "starting_structure": "a calculated one from the Alexandria database"}, "ground_state": {"method": "r²SCAN", "program": "dft", "energy_above_hull_meV_per_atom": 3, "magnetic_order": "ferromagnetic"}, "notes_on_the_results": {"notes": ["With 2% less and more volume (steps of 0.02 in ln V), and the shape and atoms relaxed, in the same magnetic order, the pressure changes by +2.32 and −2.12 GPa, which is a bulk modulus of 111 GPa. Each 1% of volume changes a by 0.35% and c by 0.30%.", "The integral of the spin density's size, which is 0.94 μB per atom, changes by −0.82% when squeezed and by +0.80% when stretched, so d ln m/d ln V is 0.41. The net moment changes by −0.025 and +0.025 μB per formula unit."]}, "run_times": {"this_property": ["r²SCAN relaxation in a fixed cell, 5 runs (5 atoms, 1,125 k-points, spin-polarised): from 10 s (2 steps) to 23 s (1 step) on 16 vCPUs, summing to 74 s."]}}